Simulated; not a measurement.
{"formula": "KLiScBr5", "space_group": "C2/c", "property": "spin–orbit splittings at the band edges", "method": {"name": "r²SCAN with spin–orbit coupling", "program": "dft", "known_error": "In our tests on 11 semiconductors with no atom heavier than tellurium, r²SCAN's split-off energies were typically 5% under the measured ones (in Carrier and Wei, arXiv:cond-mat/0403409), while its gaps are usually too narrow, and its spin splittings have had only one test against measurement (Sakano et al., arXiv:1205.3005)."}, "notes": ["The bands, and so the gap, were made self-consistent with spin–orbit coupling, with no atom moved.", "The crystal has an inversion, which with time reversal keeps every level twofold, so no band's spins are split.", "The remaining notes are on the crystal's structure and ground state.", "The gap of a halide in r²SCAN+rVV10 is typically 25 to 35% too narrow, by our tests."], "values": {"r²SCAN_gap_without_the_coupling_eV": 3.34, "r²SCAN_gap_with_the_coupling_eV": 3.25, "valence_top_at": "Γ", "conduction_bottom_at": "Γ", "valence_spin_splitting_meV": 0, "valence_spin_splitting_coefficient_α_eV_Å": 0, "conduction_spin_splitting_meV": 0, "conduction_spin_splitting_coefficient_α_eV_Å": 0}, "structure": {"cell": {"a": 8.703, "b": 12.08, "c": 9.862, "beta": 110.4}, "sites": [["K", "4e", 0, 0.3571, 0.25], ["Li", "4e", 0, 0.6871, 0.25], ["Sc", "4a", 0, 0, 0], ["Br", "4e", 0, 0.0828, 0.25], ["Br", "8f", 0.1172, 0.1944, 0.6075], ["Br", "8f", 0.196, 0.4302, 0.9501]], "relaxed_in": "r²SCAN+rVV10", "starting_structure": "a calculated one from the Alexandria database"}, "ground_state": {"method": "r²SCAN+rVV10", "program": "dft", "energy_above_hull_meV_per_atom": 38, "magnetic_order": "none"}, "notes_on_the_results": {"notes": ["Without the coupling, neither edge is a threefold level that lies clear of the other bands, so no split-off energy is given."]}, "run_times": {"this_property": ["r²SCAN single point (16 atoms, 3×3×3 k-mesh): 16 s on 4 vCPUs (Intel Xeon).", "r²SCAN single point (16 atoms, 96 k-points): 8 s on 16 vCPUs (Intel Xeon).", "r²SCAN single point with band energies (16 atoms, 3×3×3 k-mesh, bands at 55 k-points): 13 s on 16 vCPUs (Intel Xeon).", "r²SCAN single point with band energies (16 atoms, 3×3×3 k-mesh, bands at 16 k-points): 25 s on 4 vCPUs (Intel Xeon).", "r²SCAN+SOC single point with band energies (16 atoms, 3×3×3 k-mesh, with a search for the band edges over many further k-points): 17 s on 16 vCPUs (Intel Xeon).", "Together these used 13 vCPU-minutes."]}}